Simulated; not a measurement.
{"material": "Li(110) on TiAl-ended Ti₃AlN(111) (antiperovskite structure)", "family": "metal films on conducting carbides and nitrides", "design": {"metal": "Li(110)", "substrate": "Ti3AlN(111):TiAl"}, "interface": "Li(110) on TiAl-ended Ti₃AlN(111) (antiperovskite structure)", "metal_structure": "bcc", "model": "A clean film on a clean face, at 0 K. It is strained to a common cell with at least six of its atoms to a layer, and never to a smaller one or a multiple of that, even where the two lattices match, so it usually meets the face at many different sites. The work of adhesion is the work to part them, or twice the metal's surface energy if that is less. The contact angle follows from it by the Young–Dupré equation.", "method": "r²SCAN+rVV10 with PAW at 450 eV, in the DFT code. The learned potential PET-MAD searched for the face's reconstruction and the film's placing, and DFT relaxed the lowest that it found, with the ceramic's lower half held and the film's outer layers rigid. There is no dipole correction. Each material's crystal and surface energy, and an insulator's band edges, were calculated once beforehand, and aren't among this design's timed runs.", "check_against_measurements": {"summary": "The work of adhesion was compared with published wetting, mostly read at second hand (Samsonov 1980, Xiao 1996, Nicholas 1998, Frage 2002, and others). Nearly all is of liquid drops, whose works were divided by 0.78, the median ratio of the liquids' measured tensions to the calculated surface energies. Only six pairs on these crystals were scored, too few for a verdict. Changes between Ag, Cu, Co and Ni on TiN were 0.89 J/m² off, against 1.68 for predicting none. The one change of substrate was 2.7 J/m² off, against a single doubtful angle for Co on ZrN, so the least change is supported only for a change of metal. On TiN and TiC, Ag, Cu, Co and Sn came out 0.5 to 1.2 J/m² too high. Pairs that reacted in the laboratory or were disputed were left out, though some are allowed here, such as Co on TiC. The angle was not scored, and the height is unchecked. Those six are all on the rock salt structure. Two that were found later, Cu on Mo₂C and Ag on Ti₂SnC, were missed by 0.1 and 0.2 J/m². The second was calculated to wet fully, so its value is just twice silver's surface energy. The other structures are unchecked, as are films of Sb, Bi and compounds.", "properties": {"work of adhesion": {"bar": "missed, with an error in a change of 1.30 J/m² where at most 0.45 was allowed, on 4 independent changes where 8 were needed", "least_change_taken_as_resolved": "1.5 J/m²"}}}, "warnings": ["This face's ending names its highest atoms, or an ionic crystal's highest cation, which needn't make up its whole outer plane."], "work_of_adhesion_J_per_m2": 1.1, "work_to_part_J_per_m2": 2.02, "work_to_part_before_sides_relax_J_per_m2": 2.07, "work_to_part_by_PET_MAD_J_per_m2": 1.63, "given_back_as_sides_relax_J_per_m2": {"film": 0.03, "ceramic": 0.02}, "contact_angle_degrees": 0, "metal_surface_energy_J_per_m2": 0.55, "ceramic_surface_energy_mean_of_both_faces_J_per_m2": 2.46, "first_layer_above_highest_ceramic_atom_angstrom": 2.33, "first_layer_to_nearest_ceramic_atom": {"Li–Ti": {"least_angstrom": 2.72, "mean_angstrom": 2.86, "film_atoms": 10, "film_atoms_near_the_least": 10, "near_means_within_angstrom": 0.35}, "Li–Al": {"least_angstrom": 2.71, "mean_angstrom": 3.09, "film_atoms": 10, "film_atoms_near_the_least": 6, "near_means_within_angstrom": 0.35}, "Li–N": {"least_angstrom": 3.84, "mean_angstrom": 4.18, "film_atoms": 10, "film_atoms_near_the_least": 5, "near_means_within_angstrom": 0.35}}, "in_the_top_angstrom_of_a_cell_of_the_bare_face": "1 Al and 3 Ti", "area_angstrom2": 87.5, "film_principal_strains": [0.0232, 0.0026], "angle_as_laid_between_film_shortest_in_plane_bond_and_face_shortest_repeat_degrees": 19.1, "k_mesh": [5, 2, 1], "crystals": ["Ti₃AlN is indexed in Pm-3m, with a = 4.105 Å, as DFT relaxed it. It started from the Materials Project's entry mp-10675, which PET-MAD relaxed first."], "structure_relaxed_by_PET_MAD": {"cell_angstrom": [[5.805, 0.0, 0.0], [2.902, 15.082, 0.0], [0.0, 0.0, 28.935]], "elements": ["Ti", "Ti", "Ti", "Ti", "Ti", "Ti", "Ti", "Ti", "Ti", "Al", "Al", "Al", "N", "N", "N", "Ti", "Ti", "Ti", "Ti", "Ti", "Ti", "Ti", "Ti", "Ti", "Al", "Al", "Al", "N", "N", "N", "Ti", "Ti", "Ti", "Ti", "Ti", "Ti", "Ti", "Ti", "Ti", "Al", "Al", "Al", "N", "N", "N", "Ti", "Ti", "Ti", "Ti", "Ti", "Ti", "Ti", "Ti", "Ti", "Al", "Al", "Al", "N", "N", "N", "Li", "Li", "Li", "Li", "Li", "Li", "Li", "Li", "Li", "Li", "Li", "Li", "Li", "Li", "Li", "Li", "Li", "Li", "Li", "Li", "Li", "Li", "Li", "Li", "Li", "Li", "Li", "Li", "Li", "Li", "Li", "Li", "Li", "Li", "Li", "Li", "Li", "Li", "Li", "Li"], "positions_angstrom": [[2.962, 13.431, 13.474], [2.882, 3.381, 13.457], [5.754, 8.415, 13.45], [4.366, 10.889, 13.464], [4.377, 0.822, 13.451], [1.507, 5.873, 13.437], [7.254, 10.846, 13.482], [1.44, 0.785, 13.468], [4.38, 5.81, 13.5], [5.866, 13.374, 13.615], [5.814, 3.331, 13.618], [2.884, 8.351, 13.579], [2.896, 11.727, 12.342], [2.897, 1.672, 12.346], [5.799, 6.698, 12.343], [5.808, 15.077, 11.165], [5.815, 5.018, 11.171], [2.908, 10.05, 11.162], [7.259, 12.571, 11.169], [1.449, 2.509, 11.167], [4.338, 7.527, 11.166], [4.356, 12.565, 11.165], [4.358, 2.508, 11.17], [1.434, 7.548, 11.155], [5.809, -0.003, 11.15], [2.913, 5.026, 11.148], [5.806, 10.056, 11.149], [5.808, 13.403, 9.966], [5.806, 3.349, 9.965], [2.901, 8.376, 9.964], [5.805, 11.73, 8.767], [5.805, 1.676, 8.767], [2.902, 6.703, 8.767], [4.354, 14.244, 8.767], [4.354, 4.189, 8.767], [7.256, 9.216, 8.767], [7.256, 14.244, 8.767], [1.451, 4.189, 8.767], [4.354, 9.216, 8.767], [2.902, 11.73, 8.767], [2.902, 1.676, 8.767], [5.805, 6.703, 8.767], [5.803, 0.002, 7.55], [2.901, 5.029, 7.55], [5.803, 10.056, 7.55], [2.9, 13.444, 6.321], [2.9, 3.389, 6.321], [5.803, 8.417, 6.321], [4.38, 10.879, 6.323], [4.38, 0.824, 6.323], [1.477, 5.852, 6.323], [7.224, 10.878, 6.322], [1.419, 0.824, 6.322], [4.322, 5.851, 6.322], [5.803, 13.408, 6.433], [5.803, 3.354, 6.433], [2.901, 8.381, 6.433], [2.899, 11.734, 5.5], [2.899, 1.68, 5.5], [5.802, 6.707, 5.5], [8.812, 9.769, 15.957], [6.358, 8.058, 16.078], [9.229, 6.742, 15.998], [8.092, 12.608, 16.067], [11.406, 11.24, 16.009], [10.192, 17.273, 15.996], [7.732, 15.544, 16.103], [10.654, 14.27, 16.005], [9.587, 20.094, 15.982], [12.857, 18.687, 15.992], [10.352, 8.93, 18.517], [7.774, 7.4, 18.651], [5.159, 5.907, 18.471], [9.752, 11.947, 18.526], [7.179, 10.386, 18.506], [11.79, 16.468, 18.482], [9.206, 14.927, 18.6], [6.56, 13.433, 18.587], [11.231, 19.497, 18.501], [8.621, 17.946, 18.593], [8.766, 9.653, 20.979], [6.154, 8.145, 20.979], [9.346, 6.637, 20.979], [8.185, 12.67, 20.979], [11.378, 11.162, 20.979], [10.217, 17.194, 20.979], [7.605, 15.686, 20.979], [10.798, 14.178, 20.979], [9.637, 20.211, 20.979], [12.83, 18.702, 20.979], [10.362, 8.899, 23.435], [7.75, 7.391, 23.435], [5.138, 5.883, 23.435], [9.782, 11.916, 23.435], [7.17, 10.408, 23.435], [11.814, 16.44, 23.435], [9.201, 14.932, 23.435], [6.589, 13.424, 23.435], [11.233, 19.456, 23.435], [8.621, 17.948, 23.435]]}, "structure_relaxed_by_DFT": {"cell_angstrom": [[5.805, 0.0, 0.0], [2.902, 15.082, 0.0], [0.0, 0.0, 28.935]], "elements": ["Ti", "Ti", "Ti", "Ti", "Ti", "Ti", "Ti", "Ti", "Ti", "Al", "Al", "Al", "N", "N", "N", "Ti", "Ti", "Ti", "Ti", "Ti", "Ti", "Ti", "Ti", "Ti", "Al", "Al", "Al", "N", "N", "N", "Ti", "Ti", "Ti", "Ti", "Ti", "Ti", "Ti", "Ti", "Ti", "Al", "Al", "Al", "N", "N", "N", "Ti", "Ti", "Ti", "Ti", "Ti", "Ti", "Ti", "Ti", "Ti", "Al", "Al", "Al", "N", "N", "N", "Li", "Li", "Li", "Li", "Li", "Li", "Li", "Li", "Li", "Li", "Li", "Li", "Li", "Li", "Li", "Li", "Li", "Li", "Li", "Li", "Li", "Li", "Li", "Li", "Li", "Li", "Li", "Li", "Li", "Li", "Li", "Li", "Li", "Li", "Li", "Li", "Li", "Li", "Li", "Li"], "positions_angstrom": [[3.013, 13.443, 13.413], [2.832, 3.389, 13.417], [5.754, 8.416, 13.409], [4.414, 10.905, 13.413], [4.371, 0.776, 13.404], [1.546, 5.905, 13.395], [7.261, 10.829, 13.443], [1.411, 0.814, 13.418], [4.374, 5.759, 13.432], [5.883, 13.367, 13.631], [5.801, 3.323, 13.656], [2.894, 8.357, 13.587], [2.89, 11.72, 12.355], [2.905, 1.676, 12.362], [5.799, 6.693, 12.358], [5.798, 15.089, 11.126], [5.841, 5.033, 11.125], [2.916, 10.059, 11.119], [7.271, 12.568, 11.13], [1.472, 2.499, 11.111], [4.342, 7.513, 11.132], [4.346, 12.556, 11.119], [4.358, 2.506, 11.141], [1.42, 7.553, 11.118], [5.805, -0.003, 11.155], [2.914, 5.021, 11.155], [5.805, 10.051, 11.159], [5.808, 13.404, 9.965], [5.804, 3.35, 9.966], [2.9, 8.374, 9.962], [5.805, 11.73, 8.767], [5.805, 1.676, 8.767], [2.902, 6.703, 8.767], [4.354, 14.244, 8.767], [4.354, 4.189, 8.767], [7.256, 9.216, 8.767], [7.256, 14.244, 8.767], [1.451, 4.189, 8.767], [4.354, 9.216, 8.767], [2.902, 11.73, 8.767], [2.902, 1.676, 8.767], [5.805, 6.703, 8.767], [5.803, 0.002, 7.55], [2.901, 5.029, 7.55], [5.803, 10.056, 7.55], [2.9, 13.444, 6.321], [2.9, 3.389, 6.321], [5.803, 8.417, 6.321], [4.38, 10.879, 6.323], [4.38, 0.824, 6.323], [1.477, 5.852, 6.323], [7.224, 10.878, 6.322], [1.419, 0.824, 6.322], [4.322, 5.851, 6.322], [5.803, 13.408, 6.433], [5.803, 3.354, 6.433], [2.901, 8.381, 6.433], [2.899, 11.734, 5.5], [2.899, 1.68, 5.5], [5.802, 6.707, 5.5], [8.847, 9.824, 15.916], [6.336, 8.197, 16.072], [9.288, 6.764, 15.938], [8.028, 12.727, 16.005], [11.41, 11.251, 15.968], [10.153, 17.279, 15.958], [7.647, 15.674, 16.096], [10.631, 14.289, 15.955], [9.604, 20.169, 15.968], [12.807, 18.76, 15.961], [10.347, 8.941, 18.506], [7.789, 7.423, 18.602], [5.147, 5.915, 18.479], [9.767, 11.963, 18.483], [7.177, 10.43, 18.49], [11.772, 16.481, 18.494], [9.185, 14.948, 18.568], [6.545, 13.461, 18.568], [11.222, 19.499, 18.489], [8.612, 17.974, 18.566], [8.76, 9.657, 20.985], [6.148, 8.149, 20.985], [9.34, 6.641, 20.985], [8.179, 12.673, 20.985], [11.372, 11.165, 20.985], [10.211, 17.198, 20.985], [7.599, 15.69, 20.985], [10.792, 14.182, 20.985], [9.631, 20.214, 20.985], [12.823, 18.706, 20.985], [10.356, 8.903, 23.441], [7.744, 7.395, 23.441], [5.132, 5.887, 23.441], [9.776, 11.919, 23.441], [7.164, 10.411, 23.441], [11.808, 16.444, 23.441], [9.195, 14.936, 23.441], [6.583, 13.428, 23.441], [11.227, 19.46, 23.441], [8.615, 17.952, 23.441]]}, "work_of_adhesion_is_capped": "The calculated work to part is larger than the metal's own work of cohesion, so the work of adhesion is the latter. The work to part is the interface's, and a margin of under about 0.1 J/m² doesn't settle which would break first.", "run_times": ["search of a film's placings with PET-MAD (100 atoms): 52 s on 16 vCPUs (AMD EPYC).", "r²SCAN+rVV10 relaxation of a slab, 5 runs (40 to 100 atoms): 39 to 213 s each on 16 vCPUs (AMD EPYC, Intel Xeon)."]}